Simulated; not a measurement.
{"formula": "Y2FeGa8", "space_group": "P4/mmm", "property": "Bader charges", "method": {"name": "r²SCAN, with Bader's analysis of the density", "program": "our DFT code", "known_error": "In our tests on over 100 crystals, our DFT code's and VASP's mean charges of an element differed by 0.01 e in the median, and by about 0.3 e at most, in perchlorates, where our DFT code's match a calculation with all the electrons."}, "notes": ["Sites are numbered by element in the order of the structure's list, and are given only where an element's atoms differ by 0.05 e or more.", "A Bader charge is not an oxidation state: in a salt it's usually smaller, and in an alloy it also counts how the atoms share the space.", "Our own script averages the atoms' charges, and gives any maximum of the density on a bond between two like atoms of a non-metal or metalloid to those atoms.", "Electrons between the atoms, as in an electride, count as an atom's unless the density has a maximum there.", "The remaining notes are on the crystal's structure and ground state.", "r²SCAN puts the magnetic metals Cr, Fe and Co too low in energy beside many of their compounds, so one that has been made can seem unstable, most of all where that element is among its competing phases.", "r²SCAN can give a metal moments that are too large, or that the real one lacks, and can choose the wrong order."], "structure": {"cell": {"a": 4.222, "c": 11.124}, "sites": [["Y", "2g", 0, 0, 0.3074], ["Fe", "1a", 0, 0, 0], ["Ga", "2e", 0, 0.5, 0.5], ["Ga", "2h", 0.5, 0.5, 0.3058], ["Ga", "4i", 0, 0.5, 0.1168]], "relaxed_in": "r²SCAN", "starting_structure": "a calculated one from the Alexandria database"}, "values": {"mean_charges_e": {"Y": 1.48, "Fe": -0.23, "Ga": -0.34}, "charges_of_unlike_sites_e": {"Ga1": -0.48, "Ga2": -0.52, "Ga3": -0.18}, "mean_basin_volumes_Å3": {"Y": 15.0, "Fe": 13.7, "Ga": 19.3}}, "ground_state": {"method": "r²SCAN", "program": "our DFT code", "energy_above_hull_meV_per_atom": 30, "magnetic_order": "antiferromagnetic"}, "run_times": {"this_property": ["Our DFT code, r²SCAN single point with Bader charges (22 atoms, 243 k-points, spin-polarised): 62 s on 16 vCPUs (AMD EPYC)."]}}